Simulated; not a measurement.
{"formula": "Zr3(AsO4)4(O2)2", "space_group": "P-1", "property": "surface energy and band edges", "of": {"face": "(1 -1 1)", "termination": "O, with 2 O (out of 3 O) at 0.23 Å, O (out of 3 O) at 0.62 Å and As at 1.59 Å beneath it as cut"}, "method": {"name": "r²SCAN on a slab, with HSE06 for the band edges that are marked so", "program": "dft", "known_error": "Magnets with a gap are untested, and on ten faces of other crystals ionisation energies were on average 0.8 eV too low in r²SCAN and 0.4 eV off in HSE06, and up to 1.7 and 1.1 too low."}, "notes": ["The slab was started in the crystal's magnetic order, and no other was tried at the face.", "The band edges are the crystal's own, and leave out the face's states in the gap.", "The moments are sizes, for each element's outermost atoms, however deep those lie. Each is within a sphere whose radius is about 0.4 of its atom's shortest bond, so a change in that bond at the face changes the value by that alone.", "The cut isn't flat, but goes round some atoms.", "The cut breaks 4.1 Zr–O (2.07 to 2.08 Å) bonds per nm², for the two new faces together.", "The slab's atoms weren't shaken in DFT, so any distortion that orders the orbitals at the face may have been missed. In our tests with a U on six faces whose ions have a choice of orbitals, shaking lowered two surface energies, by 12 and 23%.", "The slab is bare and stoichiometric. A learned potential (PET-OMat) chose its cut and starting positions, from which r²SCAN relaxed it, with its middle held. A reconstruction may have been missed.", "The remaining notes are on the crystal's structure and ground state.", "Where the moments lie on non-metals, the gap in r²SCAN can be far narrower than a hybrid functional's.", "r²SCAN can choose the wrong magnetic order, or give one to a crystal that really has none."], "caution": "Some of these results are doubtful; see the notes after them.", "structure": {"cell": {"a": 5.564, "b": 8.879, "c": 9.444, "alpha": 111.51, "beta": 90.56, "gamma": 90.64}, "sites": [["Zr", "1a", 0, 0, 0], ["Zr", "2i", 0.2748, 0.7251, 0.4235], ["As", "2i", 0.2065, 0.3115, 0.3444], ["As", "2i", 0.2393, 0.1339, 0.7073], ["O", "2i", 0.0236, 0.2626, 0.704], ["O", "2i", 0.0712, 0.6738, 0.5866], ["O", "2i", 0.182, 0.0812, 0.8601], ["O", "2i", 0.1955, 0.1546, 0.1732], ["O", "2i", 0.2363, 0.9674, 0.5506], ["O", "2i", 0.2647, 0.6471, 0.9335], ["O", "2i", 0.2856, 0.79, 0.96], ["O", "2i", 0.2869, 0.4754, 0.3074], ["O", "2i", 0.4101, 0.2716, 0.4557], ["O", "2i", 0.4905, 0.7742, 0.2637]], "relaxed_in": "r²SCAN", "starting_structure": "a calculated one from the Alexandria database", "slab": {"atoms": 135, "thickness_A": 22.4, "surface_cell": {"a": 10.32, "b": 10.43, "gamma": 115.9}}}, "values": {"surface_energy_J_per_m2": 0.49, "ionisation_energy_eV": 8.44, "electron_affinity_eV": 6.8, "ionisation_energy_hse06_eV": 9.27, "electron_affinity_hse06_eV": 6.12, "gap_at_face_eV": 0.88, "filled_surface_states_above_valence_top_eV": 0.77, "tensile_surface_stress_averaged_over_directions_N_per_m": 0.7, "outer_atoms_move_out_from_slab_middle_A": {"O": -1.22}, "moment_within_spheres_of_topmost_atoms_μB": {"O": 0.0}, "their_moment_within_spheres_in_the_crystal_μB": {"O": 0.0}}, "ground_state": {"method": "r²SCAN", "program": "dft", "energy_above_hull_meV_per_atom": 74, "magnetic_order": "antiferromagnetic"}, "notes_on_the_results": {"notes": ["Relaxing moves O atoms by up to 1.8 Å, so the values are of a face that has rearranged, and may no longer end as it was cut.", "Another cut of this face gives 0.47 J/m²."]}, "run_times": {"this_property": ["The learned potential PET-OMat, first guess at the structure, which DFT may not use (27 atoms): 17 s on 4 vCPUs (AMD EPYC).", "The learned potential PET-OMat, screening and relaxations of candidate slabs, 4 runs: from 2.5 min (at most 96 atoms, 1 face) to 11 min (at most 96 atoms, 13 faces) on 16 vCPUs, summing to 26 min.", "r²SCAN relaxation in a fixed cell, 9 runs (spin-polarised, cell with vacuum): from 2.7 min (54 atoms, 6 k-points, 13 steps) to 28 min (135 atoms, 9 k-points, 11 steps) on 16 vCPUs, summing to 1.9 h.", "r²SCAN single point, 20 runs (spin-polarised): from 27 s (27 atoms, 90 k-points) to 46 min (81 atoms, 70 k-points, cell with vacuum) on 16 vCPUs, summing to 2.2 h.", "r²SCAN single point with band energies, 5 runs (spin-polarised): from 10 s (27 atoms, 16 k-points, bands at 1 k-point) to 19 min (135 atoms, 9 k-points, bands at 14 k-points, cell with vacuum) on 16 vCPUs, summing to 41 min.", "HSE06 single point, 5 runs (spin-polarised): from 55 s (27 atoms, 16 k-points) to 13 min (81 atoms, 4 k-points, cell with vacuum) on 16 vCPUs, summing to 41 min.", "Together these used 94 vCPU-hours.", "These runs were for 5 cuts of its faces together."]}}